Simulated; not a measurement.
{"title": "The residual resistivity of CoAl (CsCl type) with C between the sites, 6.1 for each 100 of all its sites", "composition, at.%": {"Co": 47.1, "Al": 47.1, "C": 5.8}, "the perfect crystal": "CoAl (CsCl type), Pm-3m (221)", "series": ["The residual resistivity of CoAl (CsCl type) with C between the sites", "The residual resistivity of CoAl (CsCl type) with defects, about 6 for each 100 of all the crystal's sites", "The residual resistivity of conductors with C between the sites, about 6 for each 100 of all the crystal's sites"], "method": "The Kubo–Greenwood formula, summed by our own script on the levels and velocities of plane-wave PAW DFT in VASP 6.6.1, in PBEsol, r²SCAN and LDA, all on structures that PBEsol relaxed at 520 eV on 2×2×2 k-points. Each method has one self-consistent run on each cell, on 8 other inequivalent k-points, at 400 eV, with a Gaussian smearing of 0.1 eV and the PBE PAW datasets C, Al and Co. The moments are collinear and began parallel, but were free to turn over, and no other magnetic order was tried. Each spin's resistivity is fitted alone, and the two are combined in parallel, as if no spin flipped. PBEsol comes first, since r²SCAN tends to overestimate metals' moments. Since weak moments are easily lost, each run's charge first settled without spin, and moments of 0.8 μB on each Co then had 20 steps of plain mixing, before Pulay's. The atoms' relaxation lacked that care, and may have had smaller moments or none. The perfect crystal was run without spin, though r²SCAN gives it moments in some of our other runs. A periodic cell conducts perfectly by itself, so each one's conductivity, as a mean over directions, was summed with an added scattering rate η of 0.1 to 0.5 eV (a Lorentzian's half width), and fitted to 1/(ρ + aη) + cη. The result is the cells' mean ρ, and the extrapolation is our own. The atoms are at rest, so it leaves out phonons, as well as grain boundaries, surfaces, spin–orbit coupling and localisation beyond the cell.", "structures found by": "Three supercells of different shapes each had 106 Co and 106 Al sites. In each, 13 C atoms were put at random, but at least 2.45 Å apart, on images of one place. That place is the lowest that the learned potential PET-MAD found for a lone one, by relaxing it from 4 holes and points between neighbours. Each cell was shaken and relaxed on PET-MAD, and PBEsol then relaxed its atoms and its cell. The disorder is frozen in, and wasn't annealed. We didn't calculate whether the crystal would hold so much, or would hold it in this form, so a real film may instead have other defects, clusters or a second phase.", "our tests": "We compared about 680 of our results with about 3 defects for each 100 sites, in PBEsol, with the dilute limit by another method and program, which they needn't match exactly. In hosts with ample carriers, about 530 defects with no spin gave a median of 0.99 times that limit, with four fifths between 0.78 and 1.22 times, and all between 0.3 and 2.5. Another 70 weak scatterers, whose limit is under 5 µΩ·cm, gave 0.8 to 2.3 times, and 34 that were run with spin 0.2 to 1.9. In semimetals and other hosts with few carriers, 46 gave 0.1 to 3.3 times. That leaves out the cases that we call unresolved and ten whose guests lay in another place, and no larger amount was compared. The functionals share these errors, so their spread is no bound on them.", "lab check": "This method narrowly passed its lab check on crystals. r²SCAN (or PBEsol, for three with moments) was off by a factor of 1.32 on average, where our limit for passing is 1.35, against the measured residual resistivities of 21 crystals with 2 to 26% of vacancies or solutes. It gave 0.6 to 1.3 times the measured value, but 3.5 times for one nitride whose perfect crystal is unstable. It put in the right order all ten pairs that differ only in amount, and whose measured values differ by over 20%. None had interstitials or exchanged atoms, and none was of NiAl, TiN, Ru, Mo, Rh or Ir.", "doubts": ["Its moments began parallel, and its electrons' spins never flip. Unaligned moments or spin–orbit coupling could raise the value. r²SCAN tends to overestimate metals' moments.", "Some of these results are doubtful; see the notes after them."], "results": {"PBEsol": {"the residual resistivity, in µΩ·cm": 104, "the same from each cell alone, µΩ·cm": [95.2, 105, 112], "the same from η of 0.2 to 0.6 eV, µΩ·cm": 116, "the same for each spin alone, along the starting moments and against them, as a mean over the cells with spin, µΩ·cm": [190, 240], "the same for the perfect crystal, which should give zero, µΩ·cm": 3.5, "states at the Fermi level, per eV and atom": 0.48, "the perfect crystal's states there": 0.36, "mean and largest size of an atom's moment, μB": [0.14, 0.7], "each cell's net moment and the sum of its atoms' moments' sizes, μB": [[34.5, 35.5], [23.8, 24.2], [32.2, 33.1]]}, "r²SCAN": {"the residual resistivity, in µΩ·cm": 87.7, "the same from each cell alone, µΩ·cm": [71.9, 105, 86.4], "the same from η of 0.2 to 0.6 eV, µΩ·cm": 99.2, "the same for each spin alone, along the starting moments and against them, as a mean over the cells with spin, µΩ·cm": [180, 180], "the same for the perfect crystal, which should give zero, µΩ·cm": 3.5, "states at the Fermi level, per eV and atom": 0.3, "mean and largest size of an atom's moment, μB": [0.26, 1.08], "each cell's net moment and the sum of its atoms' moments' sizes, μB": [[52.7, 60.3], [51.4, 56.8], [52.7, 59.2]]}, "LDA": {"the residual resistivity, in µΩ·cm": 129, "the same from each cell alone, µΩ·cm": [126, 120, 141], "the same from η of 0.2 to 0.6 eV, µΩ·cm": 134, "the same for each spin alone, along the starting moments and against them, as a mean over the cells with spin, µΩ·cm": [220, 300], "the same for the perfect crystal, which should give zero, µΩ·cm": 3.2, "states at the Fermi level, per eV and atom": 0.66, "the perfect crystal's states there": 0.37, "mean and largest size of an atom's moment, μB": [0.07, 0.48], "each cell's net moment and the sum of its atoms' moments' sizes, μB": [[18.7, 18.7], [9.2, 9.3], [18.7, 18.8]]}}, "the methods' range, as % of their mean": 39, "the resistivity over the number of defects for each 100 of all the sites, µΩ·cm": {"PBEsol": 17, "r²SCAN": 14, "LDA": 21}, "the relaxed cells, in PBEsol": {"density, g/cm³": 6.09, "the perfect crystal's density, g/cm³": 6.36, "swelling over the perfect crystal with as many sites, % by volume (unsure by 0.5 points or more)": 6.2, "a guest's mean number of host atoms within 1.25 times its distance from the second nearest": {"Al": 3.8, "Co": 2.1}, "the largest principal strain of any cell against the perfect crystal, at equal volumes, % (unsure by up to 2 points)": 2.4, "rms move of the atoms from their sites, Å": 0.14, "shortest and typical distance from an atom of the first element to the nearest of the second, Å": {"C–C": [2.84, 3.6], "C–Al": [1.94, 2.08], "C–Co": [1.68, 1.72], "Al–Al": [2.61, 2.77], "Al–Co": [2.32, 2.41], "Co–Co": [2.5, 2.78]}}, "the first cell": {"vectors, Å": [[-0.008, -11.748, 5.702], [2.848, -5.865, -11.389], [14.26, 2.945, 2.846]], "atoms, Å": [["C", 5.75, -7.09, -5.66], ["C", 2.81, -7.36, 2.8], ["C", 2.75, -4.37, 0.04], ["C", 5.73, -4.36, -2.85], ["C", 2.86, -10.31, -2.86], ["C", 11.48, -13.21, -2.81], ["C", 12.8, -8.79, 2.82], ["C", 8.51, -10.26, -0.02], ["C", 14.23, -1.41, -2.83], ["C", 14.31, -7.33, -5.68], ["C", 5.82, -10.54, -5.73], ["C", 17.08, -5.8, -7.13], ["C", 8.56, -13.2, -5.7], ["Al", 4.2, -10.32, -7.07], ["Al", 4.25, -16.18, -4.27], ["Al", 4.26, -13.42, -4.27], ["Al", 4.32, -13.26, -1.41], ["Al", 4.32, -10.38, -4.29], ["Al", 4.36, -10.3, -1.38], ["Al", 4.32, -10.33, 1.37], ["Al", 4.3, -10.39, 4.29], ["Al", 4.25, -7.22, -7.1], ["Al", 4.21, -7.25, -4.26], ["Al", 4.31, -7.4, -1.38], ["Al", 4.37, -7.38, 1.4], ["Al", 4.3, -7.47, 4.22], ["Al", 4.23, -4.31, -7.14], ["Al", 4.17, -4.27, -4.26], ["Al", 4.25, -4.36, -1.39], ["Al", 4.34, -4.3, 1.44], ["Al", 7.23, -10.11, -7.21], ["Al", 4.26, -13.16, 1.39], ["Al", 4.28, -1.36, -1.42], ["Al", 4.28, -1.41, 1.45], ["Al", 7.11, -16.21, -4.25], ["Al", 7.13, -13.34, -4.18], ["Al", 7.14, -13.28, -1.46], ["Al", 7.19, -10.24, -4.16], ["Al", 7.06, -10.29, -1.5], ["Al", 7.08, -10.3, 1.48], ["Al", 7.17, -10.35, 4.25], ["Al", 7.19, -7.27, -7.17], ["Al", 7.24, -7.33, -4.21], ["Al", 7.12, -7.31, -1.4], ["Al", 7.08, -7.27, 1.47], ["Al", 7.17, -7.33, 4.21], ["Al", 10.0, -13.21, -4.26], ["Al", 7.19, -4.33, -7.15], ["Al", 7.25, -4.3, -4.27], ["Al", 7.18, -4.36, -1.34], ["Al", 7.11, -4.36, 1.42], ["Al", 10.01, -10.17, -7.14], ["Al", 7.14, -13.21, 1.43], ["Al", 7.18, -1.42, -1.39], ["Al", 7.16, -1.46, 1.43], ["Al", 10.01, -7.31, -7.1], ["Al", 7.16, 1.34, 1.42], ["Al", 9.95, -13.29, -1.4], ["Al", 9.98, -10.13, -4.27], ["Al", 10.01, -10.17, -1.45], ["Al", 9.97, -10.32, 1.46], ["Al", 9.9, -10.32, 4.28], ["Al", 10.0, -7.29, -4.27], ["Al", 10.0, -7.25, -1.44], ["Al", 9.93, -7.22, 1.44], ["Al", 9.88, -7.28, 4.3], ["Al", 12.85, -13.2, -4.36], ["Al", 9.98, -4.46, -7.08], ["Al", 9.99, -4.4, -4.25], ["Al", 9.97, -4.39, -1.42], ["Al", 9.97, -4.38, 1.42], ["Al", 9.95, -4.43, 4.24], ["Al", 10.02, -1.52, -4.24], ["Al", 9.99, -1.48, -1.42], ["Al", 10.0, -1.47, 1.43], ["Al", 12.81, -7.32, -7.17], ["Al", 10.0, 1.42, 1.39], ["Al", 12.9, -13.21, -1.32], ["Al", 12.82, -10.25, -4.27], ["Al", 12.83, -10.2, -1.39], ["Al", 12.75, -10.28, 1.33], ["Al", 12.74, -10.27, 4.33], ["Al", 12.8, -7.32, -4.21], ["Al", 12.83, -7.34, -1.41], ["Al", 12.81, -7.27, 1.36], ["Al", 12.77, -7.29, 4.3], ["Al", 12.78, -7.37, 7.11], ["Al", 12.85, -4.42, -7.11], ["Al", 12.77, -4.4, -4.25], ["Al", 12.78, -4.46, -1.38], ["Al", 12.81, -4.42, 1.43], ["Al", 12.85, -4.48, 4.24], ["Al", 15.68, -10.37, -4.26], ["Al", 12.74, -1.46, -4.32], ["Al", 12.74, -1.47, -1.37], ["Al", 12.79, -1.5, 1.37], ["Al", 12.86, -1.54, 4.18], ["Al", 12.77, 1.55, 1.35], ["Al", 15.65, -4.27, -7.14], ["Al", 15.64, -13.22, -1.43], ["Al", 15.63, -10.35, -1.46], ["Al", 15.73, -10.3, 1.37], ["Al", 1.48, -13.18, 1.47], ["Al", 15.74, -7.38, -4.15], ["Al", 15.61, -7.36, -1.48], ["Al", 1.41, -10.24, -1.4], ["Al", 1.45, -10.31, 1.41], ["Al", 1.38, -10.35, 4.29], ["Al", 15.71, -4.32, -4.18], ["Al", 15.67, -4.38, -1.41], ["Al", 1.36, -7.36, -1.43], ["Al", 1.31, -7.43, 1.37], ["Al", 4.17, -13.37, -7.1], ["Al", 15.71, -1.43, -4.32], ["Al", 1.47, -4.37, -4.2], ["Al", 1.36, -4.41, -1.53], ["Al", 1.35, -4.43, 1.53], ["Al", 1.4, -1.36, -1.5], ["Al", 4.29, -7.21, -9.93], ["Co", 14.24, -3.01, 5.71], ["Co", 14.22, -8.79, 8.52], ["Co", 2.79, -14.77, -5.7], ["Co", 2.82, -14.71, -2.86], ["Co", 2.84, -11.87, -5.68], ["Co", 2.89, -12.02, -2.91], ["Co", 2.89, -11.76, -0.04], ["Co", 2.86, -11.74, 2.83], ["Co", 2.86, -8.74, -8.25], ["Co", 2.88, -8.79, -5.63], ["Co", 2.86, -8.59, -2.87], ["Co", 2.86, -8.84, 0.0], ["Co", 2.88, -9.09, 2.86], ["Co", 2.83, -5.82, -8.51], ["Co", 2.84, -5.78, -5.67], ["Co", 2.85, -5.87, -2.83], ["Co", 2.83, -6.1, -0.02], ["Co", 2.89, -5.65, 2.9], ["Co", 2.83, -2.88, -5.7], ["Co", 2.85, -2.85, -2.82], ["Co", 2.84, -2.65, -0.05], ["Co", 2.84, 0.01, 0.0], ["Co", 5.7, -14.83, -5.7], ["Co", 5.7, -14.75, -2.84], ["Co", 5.66, -12.21, -5.67], ["Co", 5.71, -11.84, -2.86], ["Co", 5.74, -11.79, -0.02], ["Co", 5.72, -11.75, 2.84], ["Co", 5.68, -8.73, -8.5], ["Co", 5.71, -8.81, -5.62], ["Co", 5.7, -8.78, -2.86], ["Co", 5.74, -8.82, 0.02], ["Co", 5.71, -8.9, 2.85], ["Co", 5.74, -9.07, 5.7], ["Co", 5.7, -5.82, -8.51], ["Co", 5.71, -5.41, -5.69], ["Co", 5.7, -6.07, -2.8], ["Co", 5.68, -5.85, 0.01], ["Co", 5.69, -5.8, 2.87], ["Co", 5.73, -2.86, -5.68], ["Co", 5.7, -2.65, -2.82], ["Co", 5.71, -2.84, 0.0], ["Co", 5.74, -2.84, 2.83], ["Co", 5.73, -0.02, 0.02], ["Co", 8.61, -14.77, -2.86], ["Co", 8.59, -11.48, -5.71], ["Co", 8.59, -11.74, -2.84], ["Co", 8.56, -11.98, 0.0], ["Co", 8.56, -11.8, 2.84], ["Co", 8.57, -8.74, -5.69], ["Co", 8.58, -8.73, -2.81], ["Co", 8.54, -8.54, 0.01], ["Co", 8.51, -8.79, 2.83], ["Co", 8.52, -8.87, 5.71], ["Co", 8.57, -5.86, -8.53], ["Co", 8.55, -5.83, -5.68], ["Co", 8.56, -5.84, -2.83], ["Co", 8.54, -5.82, 0.01], ["Co", 8.52, -5.81, 2.84], ["Co", 8.6, -2.94, -5.68], ["Co", 8.58, -2.9, -2.81], ["Co", 8.58, -2.92, 0.01], ["Co", 8.57, -2.9, 2.84], ["Co", 8.58, -0.04, 0.01], ["Co", 11.4, -14.93, -2.84], ["Co", 11.36, -11.66, -5.68], ["Co", 11.39, -11.49, -2.84], ["Co", 11.36, -11.74, -0.02], ["Co", 11.37, -11.74, 2.86], ["Co", 11.45, -8.77, -5.7], ["Co", 11.41, -8.75, -2.84], ["Co", 11.34, -8.73, 0.02], ["Co", 11.1, -8.77, 2.86], ["Co", 11.32, -8.79, 5.66], ["Co", 11.42, -5.89, -8.53], ["Co", 11.43, -5.86, -5.68], ["Co", 11.4, -5.86, -2.84], ["Co", 11.38, -5.85, 0.01], ["Co", 11.37, -5.86, 2.84], ["Co", 11.37, -5.88, 5.68], ["Co", 11.41, -2.98, -5.7], ["Co", 11.41, -2.97, -2.82], ["Co", 11.39, -2.96, 0.0], ["Co", 11.4, -2.96, 2.84], ["Co", 11.38, 0.0, -0.02], ["Co", 11.42, 0.02, 2.81], ["Co", 14.2, -14.68, -2.87], ["Co", 14.2, -11.74, -2.85], ["Co", 14.23, -11.72, 0.02], ["Co", 14.25, -11.45, 2.86], ["Co", 14.27, -9.05, -5.71], ["Co", 14.24, -8.83, -2.86], ["Co", 14.28, -8.82, 0.01], ["Co", 14.5, -8.81, 2.82], ["Co", 14.23, -8.78, 5.65], ["Co", 14.29, -5.61, -5.64], ["Co", 14.24, -5.85, -2.83], ["Co", 14.25, -5.87, 0.0], ["Co", 14.24, -5.93, 2.83], ["Co", 14.24, -5.97, 5.68], ["Co", 14.25, -2.93, -5.65], ["Co", 14.19, -3.13, -2.79], ["Co", 14.22, -2.96, -0.01], ["Co", 14.25, -2.97, 2.83], ["Co", 14.22, 0.06, -0.05], ["Co", 14.2, 0.07, 2.55]]}, "notes_on_the_results": {"doubts": ["The methods differ by over 30%.", "A relaxation stopped early, with forces of up to 0.43 eV/Å and pressures of up to 0.5 GPa."]}, "run_times": ["relaxations with the learned potential PET-MAD, and not DFT, 5 runs (55 to 225 atoms): 20 to 36 s each on 4 vCPUs (AMD EPYC, Intel Xeon).", "PBEsol test for moments, in VASP, 4 runs (212 to 225 atoms): 1,683 to 3,293 s each on 32 vCPUs (AMD EPYC).", "PBEsol relaxation, in VASP, 10 runs (212 to 225 atoms): 335 to 28,202 s each on 32 vCPUs (AMD EPYC, Intel Xeon).", "r²SCAN single point with optical matrix elements, in VASP, 6 runs (212 to 225 atoms): 1,456 to 17,981 s each on 32 vCPUs (AMD EPYC).", "PBEsol single point with optical matrix elements, in VASP, 6 runs (212 to 225 atoms): 1,378 to 6,867 s each on 32 vCPUs (AMD EPYC, Intel Xeon).", "LDA single point with optical matrix elements, in VASP, 6 runs (212 to 225 atoms): 1,866 to 22,187 s each on 32 vCPUs (AMD EPYC, Intel Xeon)."]}